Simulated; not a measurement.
{"formula": "AlH2P3O10·2H2O", "space_group": "P2/c", "property": "surface energy and band edges", "of": {"face": "(1 0 0)", "termination": "H, with half a plane of O at 0.86 Å, H at 1.36 Å, H at 1.59 Å, half a plane of O at 2.16 Å and P at 3.68 Å beneath it as cut"}, "method": {"name": "r²SCAN+rVV10 on a slab, with HSE06 for the band edges that are marked so", "program": "dft", "known_error": "In our tests on ten faces, ionisation energies were on average 0.4 eV off in HSE06 and 0.8 in r²SCAN, and up to 1.1 and 1.7 too low (MgO), and seven faces' affinities 0.3 and 0.4 eV off on average, and up to 0.9 and 1.2; the surface energy is untested."}, "notes": ["The band edges are the crystal's own, and leave out the face's states in the gap.", "Layers, chains or molecules can stay where the learned potential left them, with forces under the limit, so the outer atoms' moves are unsure.", "The cut isn't flat, but goes round some atoms.", "The cut breaks only hydrogen bonds, 7.1 H···O (1.94 Å) per nm², for the two new faces together.", "The slab is bare and stoichiometric. A learned potential (PET-OMat) chose its cut and starting positions, from which r²SCAN+rVV10 relaxed it, with its middle held. A reconstruction may have been missed.", "The remaining notes are on the crystal's structure and ground state.", "A real form can lie above another if it is made at high pressure or temperature. DFT can also misrank two forms, as r²SCAN puts rutile above anatase, and hcp Co above bcc.", "The gap in r²SCAN+rVV10 is typically 20 to 30% too narrow, by our tests."], "caution": "Some of these results are doubtful; see the notes after them.", "values": {"surface_energy_J_per_m2": 0.32, "cleavage_energy_meV_per_A2": 39.6, "ionisation_energy_eV": 6.99, "electron_affinity_eV": 0.53, "ionisation_energy_hse06_eV": 7.88, "electron_affinity_hse06_eV": 0.1, "gap_at_face_eV": 5.95, "empty_surface_states_below_conduction_bottom_eV": 0.51, "tensile_surface_stress_averaged_over_directions_N_per_m": -0.3, "outer_atoms_move_out_from_slab_middle_A": {"H": -0.75}}, "structure": {"cell": {"a": 7.781, "b": 4.854, "c": 11.622, "beta": 96.88}, "sites": [["Al", "2a", 0, 0, 0], ["H", "4g", 0.2995, 0.0876, 0.3762], ["H", "4g", 0.4946, 0.3707, 0.1339], ["H", "4g", 0.4755, 0.0565, 0.8627], ["P", "2e", 0, 0.759, 0.25], ["P", "4g", 0.2244, 0.4949, 0.0968], ["O", "4g", 0.0711, 0.0807, 0.8548], ["O", "4g", 0.1487, 0.4381, 0.718], ["O", "4g", 0.1429, 0.3091, 0.5062], ["O", "4g", 0.1917, 0.1953, 0.0723], ["O", "4g", 0.4206, 0.4493, 0.623], ["O", "4g", 0.4107, 0.1131, 0.3481]], "relaxed_in": "r²SCAN+rVV10", "starting_structure": "a measured one from the Crystallography Open Database", "slab": {"atoms": 132, "thickness_A": 23.2, "surface_cell": {"a": 4.85, "b": 11.62, "gamma": 90.0}}}, "ground_state": {"method": "r²SCAN+rVV10", "program": "dft", "energy_above_hull_meV_per_atom": 9, "magnetic_order": "none"}, "notes_on_the_results": {"notes": ["Relaxing moves H atoms by up to 1.2 Å, so the values are of a face that has rearranged, and may no longer end as it was cut.", "The lowest of the face's empty states lies only 1.04 eV under the vacuum level, and so may reach well outside the face.", "The gap is wider than any in our tests, so the band edges may be off by more than in those.", "Another cut of this face gives 0.26 J/m².", "The remaining notes are on the crystal's structure and ground state.", "The crystal lies 9 meV per atom above another structure of this formula, one built by analogy with a form of ScH₆P₃O₁₂, in space group R3c."]}, "run_times": {"this_property": ["The learned potential PET-OMat, first guess at the structure, which DFT may not use (44 atoms): 15 s on 4 vCPUs (AMD EPYC).", "The learned potential PET-OMat, screening and relaxations of candidate slabs, 2 runs: 10 min (at most 128 atoms, 4 faces) and 33 min (at most 200 atoms, 12 faces) on 16 vCPUs (AMD EPYC).", "r²SCAN+rVV10 relaxation in a fixed cell, 4 runs (8 k-points, cell with vacuum): from 56 s (88 atoms, 9 steps) to 66 s (132 atoms, 8 steps) on 16 vCPUs (AMD EPYC), summing to 4.0 min.", "r²SCAN+rVV10 single point, 7 runs: from 10 s (44 atoms, 40 k-points) to 42 s (132 atoms, 10 k-points, cell with vacuum) on 16 vCPUs (AMD EPYC), summing to 2.8 min.", "r²SCAN+rVV10 single point with band energies, 4 runs: from 7 s (44 atoms, 18 k-points, bands at 1 k-point) to 1.9 min (132 atoms, 10 k-points, bands at 18 k-points, cell with vacuum) on 16 vCPUs (AMD EPYC), summing to 3.3 min.", "HSE06 single point, 3 runs: from 17 s (44 atoms, 18 k-points) to 2.2 min (88 atoms, 6 k-points, cell with vacuum) on 16 vCPUs (AMD EPYC), summing to 4.6 min.", "Together these used 15 vCPU-hours.", "These runs were for 2 cuts of its faces together."]}}